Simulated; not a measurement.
{"formula": "Ca11Au4Sn9", "space_group": "Cmmm", "property": "Mössbauer parameters", "of": {"nucleus": "197Au"}, "method": {"name": "r²SCAN", "program": "dft", "known_error": "Those of linear gold(I) were 11 to 38% too small, and those of square-planar gold(III) up to 1.9 mm/s off, most of all where the measured one is near zero."}, "notes": ["Spin–orbit coupling is left out, which can move the gradients at and beside Au and Sn. In our tests it moved some heavy elements' by next to nothing, and Bi's in Bi₂Se₃ by over half.", "The line was fitted to shifts from −1.47 to +2.45 mm/s, so one outside that range may be further off."], "values": {"sites": {"Au": {"isomer_shift_mm_per_s": null, "quadrupole_splitting_mm_per_s": 2.41, "Vzz_1e21_V_per_m2": 21.8, "asymmetry": 0.51, "Vzz_axis": "along c"}}}, "structure": {"cell": {"a": 14.692, "b": 22.043, "c": 3.904}, "sites": [["Ca", "2a", 0, 0, 0], ["Ca", "4g", 0.3091, 0, 0], ["Ca", "4i", 0, 0.1596, 0], ["Ca", "4i", 0, 0.3716, 0], ["Ca", "8p", 0.2386, 0.1724, 0], ["Au", "8q", 0.1525, 0.3981, 0.5], ["Sn", "2c", 0.5, 0, 0.5], ["Sn", "8q", 0.1036, 0.2634, 0.5], ["Sn", "8q", 0.1473, 0.0694, 0.5]], "relaxed_in": "r²SCAN", "starting_structure": "a calculated one from the Alexandria database"}, "ground_state": {"method": "r²SCAN", "program": "dft", "energy_above_hull_meV_per_atom": 52, "magnetic_order": "none"}, "notes_on_the_results": {"notes": ["The parameters are for atoms at rest. Velocities are for the γ ray of 77.3 keV. The splitting has the sign of eQVzz, for the ground level's tabulated quadrupole moment Q of +547 mb (Stone, IAEA, INDC(NDS)-0833, 2021).", "At Au the isomer shift comes out as +5.74 mm/s.", "By Löwdin's projections in the DFT code, Au's d orbitals hold 9.66 electrons, and dxy + dx²−y² − (dxz + dyz)/2 − dz² is 0.00, with z along the axis of Vzz. These counts move charge from anions to cations, so they compare only between sites with like neighbours, and to about 0.03 electron. A positive imbalance makes Vzz more positive, but uneven p orbitals, which aren't counted, often outweigh it.", "The isomer shift is against a source in Pt, from the density at the nucleus by a straight line that is fitted to the measured shifts of 12 sites. It misses those by nearly a fifth of their range, so the shift isn't given as a value."]}, "run_times": {"this_property": ["r²SCAN single point with electric field gradients (24 atoms, 288 k-points): 1.9 min on 16 vCPUs (Intel Xeon).", "r²SCAN single point with electric field gradients on a coarser k-mesh as a check (24 atoms, 168 k-points): 4.0 min on 4 vCPUs (Intel Xeon).", "r²SCAN single point (24 atoms, 168 k-points): 49 s on 16 vCPUs (Intel Xeon).", "Together these used 60 vCPU-minutes."]}}